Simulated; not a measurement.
{"formula": "DyPt8P2", "space_group": "C2/m", "property": "electric field gradients and quadrupole couplings", "method": {"name": "r²SCAN", "program": "our DFT code", "known_error": "In our tests on 74 crystals, 83 quadrupole couplings of various elements lay typically 10% from the measured ones, and within 25% four times in five, though small ones can be far off."}, "notes": ["The gradients are for atoms at rest. Vzz is the tensor's principal value of largest size. A site's number counts its element's sites in the structure's order.", "Spin–orbit coupling is left out, which can move the gradients at and beside Pt. In our tests it moved some heavy elements' by next to nothing, and Bi's in Bi₂Se₃ by over half.", "In our tests on five metals of lanthanides with 4f in the core, each relaxed in both codes, our DFT code's and VASP's gradients at atoms other than the lanthanide and Pt differed by up to a quarter, and small ones and their asymmetries by more.", "The remaining notes are on the crystal's structure and ground state.", "Dy is calculated as trivalent, with its 4f electrons held in the core, so their moment and levels are left out. Its PAW file is pslibrary's, regenerated with an added f projector that was set by agreement with VASP.", "The ground state's values with spin–orbit coupling are our DFT code's without it, plus the changes that VASP finds in r²SCAN, since our DFT code can't add it with our PAW files that hold 4f electrons in the core."], "caution": "Some of these results are doubtful; see the notes after them.", "values": {"sites": {"Dy": {"Vzz_1e21_V_per_m2": null}, "Pt1": {"Vzz_1e21_V_per_m2": null}, "Pt2": {"Vzz_1e21_V_per_m2": null}, "Pt3": {"Vzz_1e21_V_per_m2": null}, "Pt4": {"Vzz_1e21_V_per_m2": null}, "P": {"Vzz_1e21_V_per_m2": -3.26, "asymmetry": 0.6, "Vzz_axis": "towards a neighbouring Pt"}}}, "structure": {"cell": {"a": 11.897, "b": 4.015, "c": 9.368, "beta": 127.23}, "sites": [["Dy", "2a", 0, 0, 0], ["Pt", "4i", 0.0238, 0, 0.3695], ["Pt", "4i", 0.2807, 0, 0.9164], ["Pt", "4i", 0.3226, 0, 0.6542], ["Pt", "4i", 0.3329, 0, 0.3464], ["P", "4i", 0.4422, 0, 0.2102]], "relaxed_in": "r²SCAN", "starting_structure": "a calculated one from the Materials Project"}, "ground_state": {"method": "r²SCAN", "program": "our DFT code", "energy_above_hull_meV_per_atom": 0, "magnetic_order_without_4f_moments": "none"}, "notes_on_the_results": {"notes": ["In 10²¹ V/m², Vzz comes out as +11.8 (asymmetry 0.66) at Dy. That isn't given as a value, since the 4f electrons are frozen as a round shell, which leaves out their own gradient.", "In 10²¹ V/m², Vzz comes out as −4.73 (asymmetry 0.08) at Pt1, −10.8 (asymmetry 0.35) at Pt2, +8.54 (asymmetry 0.85) at Pt3 and −7.7 (asymmetry 0.77) at Pt4. That isn't given as a value, since it's what is left of large parts that cancel, on which our codes have disagreed.", "By Löwdin's projections, P's p orbital along the axis of Vzz holds 1.20 electrons, and the two across it 1.14 each on average. These counts move charge from anions to cations, so they compare only between sites with like neighbours, and to about 0.03 electron. In our tests an imbalance of under 0.2 electron followed the gradient poorly.", "Where the asymmetry is near 1, Vzz's sign and axis say little."]}, "run_times": {"this_property": ["Our DFT code, r²SCAN single point with electric field gradients, 2 runs (11 atoms): 18 s (540 k-points) and 35 s (1,120 k-points) on 16 vCPUs (AMD EPYC).", "Our DFT code, r²SCAN single point (11 atoms, 540 k-points): 28 s on 16 vCPUs (AMD EPYC).", "Together these used 22 vCPU-minutes."]}}